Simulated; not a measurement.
{"formula": "HgO", "space_group": "Pnma", "property": "core-level binding energy in X-ray photoemission", "of": {"line": "Hg 4f7/2"}, "method": {"name": "HSE06 without the valence electrons' spin–orbit coupling, with a core electron taken out of one atom in a supercell of 32 atoms, and the valence electrons relaxed (ΔSCF)", "program": "dft", "known_error": "In our tests without moments, this calculation in HSE06 put 15 measured lines of elements past Ti too low by 0.4 to 2.8 eV, so only differences between one element's crystals should be set against measurements."}, "notes": ["The hole leaves the supercell charged. The DFT code adds 0.46 eV for its periodic images, with the electrons' permittivity of 4.9 to 6.9 that it gives in r²SCAN.", "Counted from the valence band's top, an energy tells as much of that top as of the atom's charge, and a spectrum that is counted from the Fermi level would lie higher.", "The energies are the calculation's own, with no measured line to set their scale. In the supercell, the DFT code's search for a lower state of the electrons was off. Satellites, vibrations and surfaces are left out.", "The remaining notes are on the crystal's structure and ground state.", "The gap in r²SCAN+rVV10 is typically 20 to 30% too narrow, by our tests."], "values": {"binding_energy_from_the_valence_band_top_eV": 97.27, "counted_from": "the valence band's top"}, "structure": {"cell": {"a": 6.642, "b": 5.483, "c": 3.519}, "sites": [["Hg", "4c", 0.1143, 0.25, 0.2491], ["O", "4c", 0.3634, 0.25, 0.5858]], "relaxed_in": "r²SCAN+rVV10", "starting_structure": "a measured one from the Crystallography Open Database"}, "ground_state": {"method": "r²SCAN+rVV10", "program": "dft", "energy_above_hull_meV_per_atom": 0, "magnetic_order": "none"}, "notes_on_the_results": {"notes": ["The same calculation in plain r²SCAN gives 98.97 eV. Part of that difference is the core's own, and alike in all of the element's crystals."]}, "run_times": {"this_property": ["HSE06 single point (8 atoms, 64 k-points): 44 s on 16 vCPUs (Intel Xeon).", "r²SCAN DFPT permittivity and Born charges with their ground state (8 atoms, 144 k-points, 576-point k-mesh for the field's response in a reduced basis): 86 s on 16 vCPUs (Intel Xeon).", "pydefect, image-charge correction: 1 s on 4 vCPUs (AMD EPYC).", "HSE06 ΔSCF core-level binding energy from a ground state and a spin-polarised core-hole run (32 atoms, 16 k-points): 13 min on 16 vCPUs (AMD EPYC).", "r²SCAN+rVV10 single point (8 atoms, 64 k-points): 5 s on 4 vCPUs (Intel Xeon).", "r²SCAN single point (8 atoms, 64 k-points): 5 s on 4 vCPUs (Intel Xeon).", "r²SCAN ΔSCF core-level binding energy from a ground state and a spin-polarised core-hole run (32 atoms, 16 k-points): 46 s on 16 vCPUs (AMD EPYC).", "Together these used 4.2 vCPU-hours."]}}